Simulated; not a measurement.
{"formula": "Ba4B2ON4", "space_group": "Cmce", "property": "point defect", "of": {"defect": "O vacancy"}, "method": {"name": "DD-RSH-CAM supercell at one k-point, with the atoms held where r²SCAN left them after a search in PBEsol, and corrected for its size", "program": "VASP 6.6.1, with our DFT code for the band gap and the permittivities, and pydefect 0.10.1 for the correction", "known_error": "Seven anion vacancies' levels were 0.2 eV from measured ones on average."}, "notes": ["Charges from +2 to 0 were calculated, in a supercell of 66 atoms whose images lie 10.3 Å apart. There, at one mean-value k-point, away from Γ, VASP relaxed five defect structures with PBEsol, and then, with r²SCAN, the best at each charge that the defect held. A relaxation stops, often at its first step in the second functional, once it is predicted to gain under 4 meV more in the first or 8 meV in the second, and that gain is counted. One that runs out of steps may have up to 50 meV left. The size correction (after Kumagai and Oba) uses a static permittivity of 16.3 to 18.0 by axis.", "In our tests on nine oxides of Zn, Cd or main-group metals, DD-RSH-CAM's gap was always wider than the measured one, by 0.7 eV on average. So this gap may be too wide, and levels may lie nearer one edge or both than is given.", "The remaining notes are on the crystal's structure and ground state.", "The gap in r²SCAN is typically 20 to 30% too narrow, by our tests."], "caution": "Some of these results are doubtful; see the notes after them.", "values": {"host_band_gap_eV": 4.9, "stable_charges": [2, 1, 0], "further_charges_may_be_stable": true, "transition_levels": [{"charges": "+2/+1", "above_valence_band_eV": 2.41, "below_conduction_band_eV": 2.49}, {"charges": "+1/0", "above_valence_band_eV": 3.82, "below_conduction_band_eV": 1.08}]}, "structure": {"cell": {"a": 15.813, "b": 7.295, "c": 7.323}, "sites": [["Ba", "8d", 0.1741, 0, 0], ["Ba", "8f", 0, 0.1936, 0.3065], ["B", "8d", 0.3623, 0, 0], ["O", "4a", 0, 0, 0], ["N", "16g", 0.1342, 0.13, 0.6289]], "relaxed_in": "r²SCAN", "starting_structure": "a measured one from the Crystallography Open Database"}, "ground_state": {"method": "r²SCAN", "program": "our DFT code", "energy_above_hull_meV_per_atom": 0, "magnetic_order": "none"}, "notes_on_the_results": {"notes": ["VASP then ran DD-RSH-CAM on three of the defect's structures and on the perfect cell, with the atoms held. Those are the states that were stable in r²SCAN or might become so, and the hybrid hasn't tested any other charge. The valence-band top is the perfect cell's highest level, moved by r²SCAN's step from its k-point to the true top, and the gap of 4.9 eV is DD-RSH-CAM's by our DFT code. DD-RSH-CAM's share of exact exchange falls from 100% at short range to 24% at long range, which is the inverse of the crystal's electronic permittivity, and is half way between at 0.4 Å.", "As the Fermi level rises through the gap, the defect's charge goes from +2 to +1, then 0. (+2/+1) lies 2.41 eV above the valence-band top and 2.49 eV below the conduction-band bottom. (+1/0) lies 3.82 eV above the valence-band top and 1.08 eV below the conduction-band bottom. No negative state was found to be stable in the gap.", "Counting from the valence-band top, the study from r²SCAN's energies, in HSE06's gap of 4.0 eV, has (+2/+1) at 1.84 eV; (+1/0) at 3.22 eV. That puts (+2/+1) 2.16 eV and (+1/0) 0.78 eV below HSE06's conduction-band bottom.", "At a charge of +2, its 6 nearest Ba (at first 2.65 to 2.75 Å away) move about 0.15 Å outwards. At a charge of +1, with one unpaired electron and 76% of the atoms' spin on six Ba, its 6 nearest Ba (at first 2.65 to 2.75 Å away) move about 0.1 Å outwards. At a charge of 0, its 6 nearest Ba (at first 2.65 to 2.75 Å away) move about 0.05 Å outwards.", "No run was made at a negative charge, since the search stops where PBEsol shows no level of the defect's own for more electrons, so such a state isn't ruled out."]}, "run_times": {"this_property": ["Our DFT code, r²SCAN DFPT permittivity and Born charges with their ground state (22 atoms, 36 k-points, further k-points of its own for the field's response): 16 s on 16 vCPUs (AMD EPYC).", "Our DFT code, RPA@r²SCAN dielectric matrix at one q-point with its ground state (22 atoms, 4 k-points, 1,762 empty bands, 150 eV screening cutoff): 59 s on 16 vCPUs (AMD EPYC).", "Our DFT code, DD-RSH-CAM single point (22 atoms, 3×3×3 k-mesh): 2.1 min on 16 vCPUs (Intel Xeon).", "Our DFT code, DD-RSH-CAM's screened stand-in single point with band energies (22 atoms, 3×3×3 k-mesh, bands at 2 k-points): 75 s on 16 vCPUs (AMD EPYC).", "Our DFT code, r²SCAN single point (22 atoms, 36 k-points): 8 s on 4 vCPUs (AMD EPYC).", "Our DFT code, HSE06 single point with band energies, 2 runs (22 atoms, 3×3×3 k-mesh): 55 s (bands at 1 k-point) and 2.9 min (bands at 2 k-points) on 16 vCPUs.", "Our DFT code, r²SCAN single point with band energies (22 atoms, 48 k-points, bands at 4 k-points): 15 s on 4 vCPUs (AMD EPYC).", "Our DFT code, r²SCAN DFPT Γ-point phonons, permittivity and Born charges with their ground state (22 atoms, 36 k-points, further k-points of its own for the field's response): 55 s on 16 vCPUs (AMD EPYC).", "pydefect, finite-size charge corrections, 9 runs: 1 to 3 s each on 4 vCPUs (AMD EPYC), summing to 20 s.", "Its runs, timed or not, include those on the perfect crystal, and the semilocal search for the defect's structures."]}}